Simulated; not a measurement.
{"what": "The least recoil energy that knocks S off a surface, as in sputtering and in the ion step of plasma atomic layer etching", "surface": "a rearranged form of bare monoclinic HfO₂(001), then modified (O replaced by S: 3 in the cell, or 2.8 per nm²)", "kick": "It's given to the S atom, along the outward normal.", "series": "Other records change the material, its ending, the modifier, its coverage, the kicked atoms or the angle.", "method": "Born–Oppenheimer molecular dynamics in plane-wave PAW DFT, with r²SCAN in VASP, a cutoff of 400 eV and no dipole correction. It has Γ alone, Gaussian smearing of 0.08 eV, whose free energy it follows, and the PAW files Hf_pv, O and S.", "search": "The kicked atoms are given one common velocity, and the rest start still, at 0 K. Velocity Verlet moves them on VASP's forces, with no thermostat and a time step that keeps each move under about 0.1 Å. As bonds stretch, the electrons are solved again from spin-polarised starts, and a lower state is taken. A trial near the threshold then goes back to about where that state became the lower. The energy that it still gains is added to the outward motion of the kicked atoms and their ligands. A trial ends once the leading atom has turned back, or has come clear, with whatever it carries, by 2.5 Å more than the covalent radii's sum and at least 4 Å, or by 0.8 Å less once it's over the whole slab and pulled by under 0.2 eV/Å. One that does neither in 1.6 ps or 700 steps, or that nears the slab's next image, counts as not leaving. One that is clear counts as leaving if it has energy to spare. That is its kinetic energy along the normal, less the binding that remains and the numerical drift of the total energy, of which a hot molecule, or one with atoms that weren't kicked, is charged only its rise's share. The binding comes from the slab and the fragment calculated apart, each neutral and as it stands. Kicks are tried until one that takes it off and one that doesn't lie within 6%. That assumes that a stronger kick never does less, which can fail where the atom runs into others or can take them with it. Where that seemed likely, a weaker kick was tried too.", "limits": "This is one site and one direction, and counts only the first flight. What leaves is taken to be neutral, and the electrons stay in their lowest state that was found. Their total spin is free to change, which a real flight may be too quick for, and would then cost more. There are no vibrations, which would spread the threshold, and no spin–orbit coupling, which would lower it for a heavy open-shell atom. It isn't the ion energy at which sputtering begins, since an ion passes on only part of its energy, and that has to be turned outwards.", "check_against_measurements": "Three thresholds in r²SCAN were checked against electron-beam damage. A threshold's largest part is the energy to free an atom, which was checked by 24 elements' cohesive energies, without zero-point or spin–orbit terms. In r²SCAN those are a mean of 0.36 eV (6%) off, and the differences between elements 0.51 eV (25%), of which 94% have the right sign. The three thresholds meet the marks that were set beforehand, and those differences miss theirs, of 20%. Neither check has a surface of this sort, so it's unchecked.", "slab": "Hf₃₂O₆₁S₃, over 106 Å². The slab was cut from the bulk crystal, with 4 trilayers, of which the lowest is held. Its back is bare and relaxed. All that, and any count in its name, describes the surface as it was first made. A further search with nothing added, on learned potentials and then in DFT, found a rearranged form, which is the start here. Its energy against the first, in eV a cell, is -0.35 in r²SCAN+rVV10, -0.07 in RPBE and -0.15 in rev-vdW-DF2. Back bonds broken: 2 Hf–O. New ones: 2 Hf–O. A real surface needn't have this form. The modified layer is the lowest, in r²SCAN+rVV10 in our DFT code, of those that learned potentials proposed after 4,777 trial structures. A plasma leaves a layer that is less ordered, and often thicker. Its lattice is r²SCAN+rVV10's, from our DFT code. Its free atoms were relaxed in r²SCAN in VASP, to a largest force of 0.03 eV/Å.", "threshold_in_r²SCAN": {"eV": 8.4, "between_eV": [8.21, 8.662], "found": "where the spare energy vanishes, by interpolation", "the_S_leaves_just_above_it_as": "S", "ratio_to_the_frozen_removal_energy": 1.06}, "the_kicked_atoms": {"about": "In r²SCAN, before the kick. Bonds are judged by distance, up to 1.25 times the covalent radii's sum, but none is counted between a compound's cations, and only one for an H on a non-metal. Bader's charges scatter by about 0.1 e between like atoms.", "kicked_mass_Da": 32.1, "depth_of_the_S_under_the_highest_atom_Å": 0.0, "bonds_to_the_rest_Å": {"S–Hf": [2.44, 2.54]}, "Bader_charges_e": {"the_kicked_S": -1.15, "mean_of_the_atoms_that_hold_it": {"Hf": 2.49}}, "the_slab's_gap_on_these_k_points_eV": 3.25}, "frozen_removal_energy": {"about": "The energy to take the kicked atoms far away with every atom frozen, theirs and the slab's, as single points on the r²SCAN structure. The slab and the free atoms are each neutral, and each the lowest that a few starting spins led to. The other methods start from r²SCAN's electronic states, and only rVV10 has long-range dispersion. Nothing relaxes, so it's more than a desorption energy.", "eV": {"r²SCAN": 7.9, "r²SCAN+rVV10": 8.04, "PBEsol": 7.96, "RPBE": 7.24, "HSE06": 7.74}, "the_methods": "agree that it costs energy", "spread_eV": 0.8, "spread_%_of_r²SCAN's": 10.1, "moments_in_r²SCAN_μB": {"free S": 2, "the slab that is left": 0.0}}, "trials_in_r²SCAN": [{"kick_eV": 8.21, "outcome": "S comes clear, but would fall back", "after_fs": 155, "steps_calculated": 69, "highest_rise_Å": 3.91, "kinetic_energy_along_the_normal_eV": 0.1, "binding_that_remains_eV": 0.26, "spare_eV": -0.21, "gained_by_changes_of_spin_state_eV": 0.02, "drift_of_the_total_energy_%_of_the_kick": 0.5}, {"kick_eV": 8.662, "outcome": "S leaves", "after_fs": 110, "steps_calculated": 53, "highest_rise_Å": 3.87, "kinetic_energy_along_the_normal_eV": 0.6, "binding_that_remains_eV": 0.27, "spare_eV": 0.3, "gained_by_changes_of_spin_state_eV": 0.03, "drift_of_the_total_energy_%_of_the_kick": 0.4}, {"kick_eV": 11.37, "outcome": "S leaves", "after_fs": 64, "steps_calculated": 44, "highest_rise_Å": 3.75, "kinetic_energy_along_the_normal_eV": 3.45, "binding_that_remains_eV": 0.29, "spare_eV": 3.14, "gained_by_changes_of_spin_state_eV": 0.06, "drift_of_the_total_energy_%_of_the_kick": 0.2}], "the_slowest_flight_that_left": {"about": "In r²SCAN, after the kick of 8.662 eV. The rise, the kinetic energy and the pull are along the normal, for the centre of mass of the kicked atoms with any ligands that hung on them, less any that have broken away. Their moment is that within the PAW spheres, which hold only part of it.", "columns": ["fs", "rise_Å", "kinetic_energy_eV", "the_cell's_potential_energy_eV", "pull_back_eV_per_Å", "moment_μB"], "rows": [[7.59, 0.54, 7.73, 0.93, 3.14, 0.0], [15.97, 1.07, 5.71, 2.91, 4.14, 0.0], [24.22, 1.51, 3.92, 4.63, 3.85, 0.0], [36.74, 2.04, 2.22, 6.27, 2.41, 0.41], [53.17, 2.57, 1.4, 7.07, 1.04, 0.8], [71.17, 3.04, 0.98, 7.52, 0.7, 0.88], [92.17, 3.52, 0.72, 7.76, 0.41, 0.94]], "hardest_pull_eV_per_Å": 4.14, "at_a_rise_of_Å": 1.16, "as_S_comes_clear": {"angle_from_the_normal_deg": 12, "kinetic_energy_of_its_sideways_motion_eV": 0.03, "kinetic_energy_of_the_slab_eV": 0.21, "largest_move_of_an_atom_of_the_slab_Å": 0.19}}, "least_energy_of_a_particle_that_could_give_the_kick": {"about": "By the kinematics of one elastic head-on collision, from the r²SCAN threshold. They hold only for one direct hit from behind the atom, as by an electron that has crossed a thin foil, and aren't thresholds for a plasma's ions.", "an_ion_eV": {"He": 21.3, "Ne": 8.85, "Ar": 8.5, "Kr": 10.5, "Xe": 13.3}, "an_electron_keV": 111.0}, "tests_of_the_method": {"The frozen removal energy in r²SCAN on a shifted 2×2 mesh": {"eV": 7.99, "difference_eV": 0.09, "difference_%": 1.1}}, "structure": {"about": "In Å, with atoms counted from 0.", "cell": [[10.179, 0.0, 0.0], [0.0, 10.368, 0.0], [0.0, 0.0, 24.3]], "symbols": ["O", "O", "O", "O", "O", "O", "O", "O", "Hf", "Hf", "Hf", "Hf", "Hf", "Hf", "Hf", "Hf", "O", "O", "O", "O", "O", "O", "O", "O", "O", "O", "O", "O", "O", "O", "O", "O", "Hf", "Hf", "Hf", "Hf", "Hf", "Hf", "Hf", "Hf", "O", "O", "O", "O", "O", "O", "O", "O", "O", "O", "O", "O", "O", "O", "O", "O", "Hf", "Hf", "Hf", "Hf", "Hf", "Hf", "Hf", "Hf", "O", "O", "O", "O", "O", "O", "O", "O", "O", "O", "O", "O", "O", "O", "O", "O", "Hf", "Hf", "Hf", "Hf", "Hf", "Hf", "Hf", "Hf", "O", "O", "O", "O", "O", "S", "S", "S"], "positions": [[4.043, 3.686, 2.0], [4.043, 8.87, 2.0], [9.132, 3.686, 2.0], [9.132, 8.87, 2.0], [1.29, 1.035, 2.263], [1.29, 6.219, 2.263], [6.38, 1.035, 2.263], [6.38, 6.219, 2.263], [2.806, 4.949, 2.895], [2.806, 10.134, 2.895], [7.896, 4.949, 2.895], [7.896, 10.134, 2.895], [0.106, 2.399, 3.099], [0.106, 7.583, 3.099], [5.196, 2.399, 3.099], [5.196, 7.583, 3.099], [1.55, 3.67, 3.667], [1.55, 8.854, 3.667], [6.64, 3.67, 3.667], [6.64, 8.854, 3.667], [3.633, 1.3, 3.998], [3.633, 6.484, 3.998], [8.723, 1.3, 3.998], [8.723, 6.484, 3.998], [3.91, 3.978, 4.616], [3.906, 9.16, 4.6], [9.008, 3.978, 4.589], [9.006, 9.155, 4.577], [0.88, 1.591, 4.974], [0.876, 6.776, 4.977], [5.966, 1.587, 4.967], [5.962, 6.778, 4.992], [2.455, 2.811, 5.469], [2.464, 7.985, 5.47], [7.556, 2.799, 5.449], [7.556, 7.996, 5.461], [4.736, 0.246, 5.815], [4.753, 5.425, 5.835], [9.845, 0.224, 5.803], [9.842, 5.422, 5.814], [1.232, 4.176, 6.308], [1.204, 9.308, 6.332], [6.308, 4.147, 6.3], [6.281, 9.324, 6.312], [3.191, 1.317, 6.707], [3.206, 6.496, 6.71], [8.285, 1.28, 6.665], [8.297, 6.486, 6.708], [3.586, 3.861, 7.251], [3.57, 9.045, 7.21], [8.694, 3.833, 7.168], [8.659, 9.011, 7.147], [0.464, 1.013, 7.621], [0.496, 6.227, 7.656], [5.561, 1.051, 7.613], [5.563, 6.192, 7.688], [2.051, 4.966, 8.104], [2.011, 10.108, 8.118], [7.138, 4.881, 8.1], [7.165, 10.167, 8.047], [4.327, 2.365, 8.481], [4.398, 7.631, 8.495], [9.467, 2.417, 8.469], [9.349, 7.53, 8.474], [0.888, 3.593, 8.978], [0.626, 8.939, 9.089], [5.914, 3.561, 9.001], [5.818, 9.02, 9.043], [2.818, 1.236, 9.306], [2.902, 6.424, 9.336], [7.902, 1.317, 9.228], [7.912, 6.333, 9.286], [3.231, 3.899, 10.044], [3.065, 9.043, 9.845], [8.314, 3.836, 9.826], [8.243, 9.032, 9.732], [5.174, 1.534, 10.311], [5.244, 6.945, 10.335], [0.162, 1.478, 10.259], [0.003, 6.72, 10.32], [1.625, 2.764, 10.842], [1.68, 7.729, 10.782], [6.891, 2.516, 10.64], [6.55, 8.433, 10.974], [3.823, 0.252, 11.016], [4.092, 5.5, 11.012], [9.567, -0.233, 10.838], [8.654, 5.588, 11.099], [0.778, 9.155, 11.782], [5.072, 9.381, 11.864], [2.652, 1.5, 11.953], [2.829, 6.588, 11.947], [7.752, 7.151, 11.879], [6.174, 4.403, 12.112], [10.446, 4.207, 12.262], [7.73, 0.569, 12.206]], "held_atoms": [0, 1, 2, 3, 4, 5, 6, 7, 8, 9, 10, 11, 12, 13, 14, 15, 16, 17, 18, 19, 20, 21, 22, 23], "kicked_atoms": [94], "direction_of_the_kick": [0, 0, 1], "moves_of_over_0.2_Å_by_the_end_of_the_trial_at_8.662_eV": {"S 94": [-0.25, 0.01, 3.87]}}, "run_times": ["r²SCAN relaxation in VASP (96 atoms): 773 s on 16 vCPUs (AMD EPYC).", "single point in VASP (r²SCAN), 7 runs (95 to 96 atoms): 151 to 2,278 s each on 16 vCPUs (AMD EPYC, Intel Xeon).", "single points of a free atom or molecule in VASP, in several spin states (r²SCAN) (1 atoms): 117 s on 16 vCPUs (AMD EPYC).", "a leg of a r²SCAN trajectory in VASP, 5 runs (96 atoms): 3,672 to 4,667 s each on 16 vCPUs (AMD EPYC, Intel Xeon).", "single points in VASP (r²SCAN, r²SCAN+rVV10, PBEsol, RPBE), 2 runs (95 to 96 atoms): 283 to 1,172 s each on 16 vCPUs (AMD EPYC).", "single points of a free atom or molecule in VASP, in several spin states (r²SCAN, r²SCAN+rVV10, PBEsol, RPBE) (1 atoms): 101 s on 16 vCPUs (AMD EPYC).", "r²SCAN single point in VASP, with Bader's charges by critic2 (96 atoms): 149 s on 16 vCPUs (AMD EPYC).", "single points in VASP (r²SCAN, HSE06), 2 runs (95 to 96 atoms): 861 to 3,180 s each on 16 vCPUs (AMD EPYC, Intel Xeon).", "single points of a free atom or molecule in VASP, in several spin states (r²SCAN, HSE06) (1 atoms): 87 s on 16 vCPUs (AMD EPYC)."]}